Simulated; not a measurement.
{"formula": "PdPtZn2", "space_group": "P4/mmm", "property": "electric field gradients and quadrupole couplings", "method": {"name": "r²SCAN", "program": "our DFT code", "known_error": "These runs use's own PAW data, which differ from the ground state's."}, "notes": ["The gradients are for atoms at rest. Vzz is the tensor's principal value of largest size. A coupling is the size of eQVzz/h, for the isotope's tabulated quadrupole moment Q (Stone, IAEA, INDC(NDS)-0833, 2021).", "Spin–orbit coupling is left out, which can move the gradients at and beside Pt. In our tests it moved some heavy elements' by next to nothing, and Bi's in Bi₂Se₃ by over half.", "We haven't compared a gradient at Pt with measurement, so the known error doesn't cover it."], "caution": "Some of these results are doubtful; see the notes after them.", "values": {"sites": {"Pd": {"Vzz_1e21_V_per_m2": 6.3, "asymmetry": 0.0, "isotope": "105Pd", "quadrupole_coupling_size_MHz": 101, "highest_NQR_line_MHz": 30.2}, "Pt": {"Vzz_1e21_V_per_m2": 15.2, "asymmetry": 0.0, "Vzz_axis": "along c"}, "Zn": {"Vzz_1e21_V_per_m2": -2.05, "asymmetry": 0.0, "isotope": "67Zn", "quadrupole_coupling_size_MHz": 6.04, "highest_NQR_line_MHz": 1.81}}}, "structure": {"cell": {"a": 2.875, "c": 6.785}, "sites": [["Pd", "1a", 0, 0, 0], ["Pt", "1b", 0, 0, 0.5], ["Zn", "2h", 0.5, 0.5, 0.2484]], "relaxed_in": "r²SCAN", "starting_structure": "a calculated one from the Alexandria database"}, "ground_state": {"method": "r²SCAN", "program": "our DFT code", "energy_above_hull_meV_per_atom": 9, "magnetic_order": "none"}, "notes_on_the_results": {"notes": ["By Löwdin's projections in our DFT code, Pt's d orbitals hold 9.32 electrons, and dxy + dx²−y² − (dxz + dyz)/2 − dz² is −0.07, with z along the axis of Vzz. These counts move charge from anions to cations, so they compare only between sites with like neighbours, and to about 0.03 electron. A positive imbalance makes Vzz more positive, but uneven p orbitals, which aren't counted, often outweigh it.", "The gradient at Pd and Pt is what is left of large parts that cancel. In our repeats of gradients over 0.3 × 10²¹ V/m² that passed our other checks, our DFT code's and VASP's sizes differed by over a quarter at 3 of 36 sites of Pd.", "At Pd and Zn, a coarser mesh of k-points may change the gradient by up to a quarter, or by 0.04 × 10²¹ V/m² where it is small.", "The remaining notes are on the crystal's structure and ground state.", "The crystal lies 9 meV per atom above another structure of this formula, one from our own calculations in space group I4/mmm."]}, "run_times": {"this_property": ["Our DFT code, r²SCAN single point with electric field gradients (4 atoms, 17,600 k-points): 94 s on 4 vCPUs (Intel Xeon).", "Our DFT code, r²SCAN single point with electric field gradients on a coarser k-mesh as a check (4 atoms, 7,056 k-points): 28 s on 4 vCPUs (Intel Xeon).", "Our DFT code, r²SCAN single point (4 atoms, 3,584 k-points): 14 s on 4 vCPUs (AMD EPYC).", "Together these used 9.1 vCPU-minutes."]}}